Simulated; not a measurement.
{"formula": "Sr2HfO4", "space_group": "Pbam", "property": "spin–orbit splittings at the band edges", "method": {"name": "r²SCAN with spin–orbit coupling", "program": "dft", "known_error": "In our tests on 11 semiconductors with no atom heavier than tellurium, r²SCAN's split-off energies were typically 5% under the measured ones (in Carrier and Wei, arXiv:cond-mat/0403409), while its gaps are usually too narrow, and its spin splittings have had only one test against measurement (Sakano et al., arXiv:1205.3005)."}, "notes": ["The bands, and so the gap, were made self-consistent with spin–orbit coupling, with no atom moved.", "The crystal has an inversion, which with time reversal keeps every level twofold, so no band's spins are split.", "The remaining notes are on the crystal's structure and ground state.", "The gap in r²SCAN is typically 20 to 30% too narrow, by our tests."], "caution": "The crystal's structure or ground state is in some doubt; see the notes after the results.", "values": {"r²SCAN_gap_without_the_coupling_eV": 3.96, "r²SCAN_gap_with_the_coupling_eV": 3.96, "valence_top_at": "Γ", "conduction_bottom_at": "Γ", "valence_spin_splitting_meV": 0, "valence_spin_splitting_coefficient_α_eV_Å": 0, "conduction_spin_splitting_meV": 0, "conduction_spin_splitting_coefficient_α_eV_Å": 0}, "structure": {"cell": {"a": 6.047, "b": 10.249, "c": 3.352}, "sites": [["Sr", "4g", 0.0665, 0.3204, 0], ["Hf", "2b", 0, 0, 0.5], ["O", "4g", 0.2129, 0.0461, 0], ["O", "4h", 0.1314, 0.8149, 0.5]], "relaxed_in": "r²SCAN", "starting_structure": "a calculated one from the Materials Project"}, "ground_state": {"method": "r²SCAN", "program": "dft", "energy_above_hull_meV_per_atom": 47, "magnetic_order": "none"}, "notes_on_the_results": {"notes": ["Without the coupling, neither edge is a threefold level that lies clear of the other bands, so no split-off energy is given.", "The remaining notes are on the crystal's structure and ground state.", "Another structure of this formula, one from the Materials Project in space group P4_2/ncm, lies 36 meV per atom below the crystal."]}, "run_times": {"this_property": ["r²SCAN+SOC single point with band energies (14 atoms, 48 k-points, with a search for the band edges over many further k-points): 12 s on 16 vCPUs (AMD EPYC)."]}}